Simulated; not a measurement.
{"formula": "K2GeSe3", "space_group": "P-1", "property": "point defect", "of": {"defect": "F on Se's site", "site": ["Se", "2i", 0.3708, 0.8132, 0.921]}, "method": {"name": "r²SCAN+rVV10 supercell at one k-point, searched from several starting structures in PBEsol, corrected for its size, and set against HSE06's band edges", "program": "VASP 6.6.1, with our DFT code for the band edges and the permittivity, and pydefect 0.10.1 for the correction", "known_error": "Twenty donors' levels were 0.15 eV from measured ones on average, but the seven deeper than 0.1 eV were 0.4 off and the worst 1.4; formation energies were 0.5 eV off for Schottky and Frenkel pairs, nearly all in halides, and a like calculation of neutral oxygen vacancies was 0.8 eV off."}, "notes": ["The remaining notes are on the crystal's structure and ground state.", "The gap in r²SCAN+rVV10 is typically 20 to 30% too narrow, by our tests."], "caution": "Some of these results are doubtful; see the notes after them.", "values": {"host_band_gap_eV": 2.67, "stable_charges": null, "transition_levels": [{"charges": "+1/0", "above_valence_band_eV": null, "below_conduction_band_eV": null}, {"charges": "0/-1", "above_valence_band_eV": null, "below_conduction_band_eV": null}], "formation_energy_with_fermi_level_at_valence_band_top_eV": {"+1": -0.38, "0": null, "-1": 3.1}, "formation_energy_with_fermi_level_in_mid_gap_eV": null, "growth_for_these_energies": {"favours_the_defect": "most", "chemical_potentials_from_elements_at_0_K_eV": {"F": -3.82, "Se": -0.5}, "in_equilibrium_with": ["solid K₂GeF₆ from the Materials Project", "solid K₄Ge₂Se₅ (structure by analogy)"]}, "unpaired_electrons": {"+1": 0, "0": 1, "-1": 0}}, "structure": {"cell": {"a": 6.811, "b": 7.371, "c": 8.497, "alpha": 74.47, "beta": 72.64, "gamma": 66.77}, "sites": [["K", "2i", 0.1004, 0.2023, 0.1176], ["K", "2i", 0.3563, 0.5368, 0.3146], ["Ge", "2i", 0.3594, 0.0596, 0.6872], ["Se", "2i", 0.1564, 0.3874, 0.716], ["Se", "2i", 0.2761, 0.9552, 0.4705], ["Se", "2i", 0.3708, 0.8132, 0.921]], "relaxed_in": "r²SCAN+rVV10", "starting_structure": "a calculated one from the Materials Project"}, "ground_state": {"method": "r²SCAN+rVV10", "program": "our DFT code", "energy_above_hull_meV_per_atom": 0, "magnetic_order": "none"}, "notes_on_the_results": {"notes": ["Charges from +1 to −1 were calculated, in a supercell of 48 atoms whose images lie 11.6 Å apart. There, at one mean-value k-point, away from Γ, VASP relaxed twelve defect structures with PBEsol, and then, with r²SCAN+rVV10, the best at each charge that the defect held. A relaxation stops, often at its first step in the second functional, once it is predicted to gain under 4 meV more in the first or 8 meV in the second, and that gain is counted. One that runs out of steps may have up to 50 meV left. The size correction (after Kumagai and Oba) uses a static permittivity of 6.7 to 8.1 by axis. Of three sites it is on the one that is lowest at a charge of +1, by 0.05 and 0.47 eV in PBEsol. Its other charges were started only there, and on another site its levels may differ.", "Aligned by the mean electrostatic potential, HSE06's valence-band top lies 0.32 eV below r²SCAN+rVV10's, and its conduction-band bottom 0.32 eV above r²SCAN+rVV10's, whose gap is 2.03 eV with the supercell's settings. Unless it is said below, a deep level stays put while those edges move, so its depth changes by that edge's shift.", "At a charge of +1, it has 1 Ge at 1.85 Å, where Se had 1 Ge at 2.30 Å and 1 K at 3.30 Å (of which 1 K is now 3.50 Å away), and lies 0.9 Å off the site. At a charge of −1, it has 4 K at 2.57 to 3.47 Å and 1 Ge at 2.89 Å, where Se had 1 Ge at 2.30 Å and 1 K at 3.30 Å, and lies 1.1 Å off the site. At a charge of 0 the defect has the localised electron. 28% of its orbital is on one Ge, with 52% in all on three Se and 7% on one F nearby. The Ge's bond to F, of 1.85 Å, lengthens by 0.08 Å, and its 3 bonds to Se, of 2.25 to 2.38 Å, lengthen by between 0.09 and 0.33 Å. The Ge moves 0.23 Å relative to those neighbours.", "The following capture's numbers are only for information, and aren't settled, since the energy of one of its two charges isn't. At a charge of 0 the defect can capture a hole from the valence-band top, which frees 1.66 eV. The atoms then move, by 5.9 amu^½ Å in mass-weighted distance, and give 1.04 eV to phonons, so the emission peaks at 0.62 eV. Of that relaxation, 0.17 eV is the correction for the cell's size, mostly for the ions' polarisation beyond it. The motion and its forces are only those within the cell. By the forces that set off that motion, the phonons' mean energy is 23 meV, and so the Huang–Rhys factor is 45. That makes the band 0.36 eV wide at half its height in the cold, and 0.56 eV at 300 K. The two states' parabolas cross 0.09 eV up, which is the classical barrier to capture without light. Any error in HSE06's gap passes into these energies.", "At a charge of 0 the electron is loosely trapped. In our tests such ones came out up to 1.1 eV deeper than in HSE06, so that charge's energy and levels aren't settled. That charge may be the lowest in mid-gap, so the energy there isn't settled.", "These numbers aren't settled, and are only for information. The charges that came out stable are +1, 0 and −1. With the Fermi level at the valence-band top, the formation energy came out at 1.28 eV at a charge of 0. A localised carrier's energy is from an orbital of the distorted cell without it, and moves with its band edge from r²SCAN to HSE06. Counted from the valence-band top, the runs put the level (+1/0) at 1.66 eV and the level (0/−1) at 1.82 eV. In mid-gap the formation energy came out at 0.95 eV.", "F₂ is taken as no richer than at 1000 K and 1 bar, and all else is at 0 K. With the Fermi level less than 0.38 eV above the valence-band top its energy is below zero, so it would form until it had pushed the Fermi level back.", "Only the nearest neighbours are listed, so longer bonds may be left out. HSE06 often makes so wide a gap too narrow, by a few tenths of an eV or, in the widest, by over 2 eV, so levels may lie further from one edge or both than is given, and one just inside the true gap may be missed. The edges' error also passes into the formation energies of charged states, and of those with a shallow or localised carrier."]}, "run_times": {"this_property": ["Our DFT code, r²SCAN single point, 2 runs (12 atoms): 11 s (36 k-points) and 33 s (120 k-points) on 4 vCPUs (Intel Xeon 6975P-C).", "Our DFT code, r²SCAN single point with band energies, 2 runs (12 atoms): 13 s (60 k-points, bands at 4 k-points) and 25 s (36 k-points, bands at 106 k-points) on 4 vCPUs.", "Our DFT code, r²SCAN single point with band energies, 2 runs (12 atoms, 36 k-points): 9 s (bands at 45 k-points) and 24 s (bands at 53 k-points) on 16 vCPUs (AMD EPYC).", "Our DFT code, HSE06 single point with band energies (12 atoms, 36 k-points, bands at 3 k-points): 1.9 min on 32 vCPUs (AMD EPYC).", "Our DFT code, r²SCAN DFPT Γ-point phonons, permittivity and Born charges with their ground state (12 atoms, 48 k-points, further k-points of its own for the field's response): 46 s on 16 vCPUs (AMD EPYC).", "pydefect, finite-size charge corrections, 14 runs: 2 to 3 s each on 4 vCPUs (AMD EPYC), summing to 30 s.", "Its runs, timed or not, include those on the perfect crystal, and any on an element, but not those behind its hull of competing phases."]}}